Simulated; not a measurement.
{"series": "Responses to fields and strains: ZrO2 with 4 La on cation sites and 2 anion vacancies, in a cell of 32 formula units, as a (001) film", "what_changes": "the strain", "about": "These values are gathered from the members' own records, and the series may have further members that aren't given here. A pair of members is compared in the methods that have both. The methods disagree on it if two put it in opposite orders, each by more than any stated margin, and it's otherwise too close to tell if one is within that margin. Signs are counted likewise. A percentage is null where the mean size is within the margin. Agreement between methods doesn't show that they're right.", "quantities": [{"quantity": "the polar phase's static permittivity normal to the film", "methods_and_checks": ["DFT, for one domain at 0 K, from structures that the learned potential PET-MAD proposed. Each functional has its own relaxations. Against measurements, the static permittivity of stress-free cells in r²SCAN+rVV10 had errors of −31 to +145% (8 values) in HfO2 and its alloys and −11 to +27% (6 values) in ZrO2 and its alloys."], "members": [{"member": "-2%", "note": "No value in r²SCAN+rVV10. It relaxed to a structure nearer to the tetragonal phase."}, {"member": "0%", "note": "In every method the polar cell lies 39 to 41% of the way from the pure phase to the tetragonal phase, so its piezoelectric constants can be far from an undistorted one's.", "r²SCAN+rVV10": 34.7, "r²SCAN": 36.0, "PBEsol": 38.3}, {"member": "2%", "note": "In every method the polar cell lies 42 to 44% of the way from the pure phase to the tetragonal phase, so its piezoelectric constants can be far from an undistorted one's.", "r²SCAN+rVV10": 44.3, "r²SCAN": 46.3, "PBEsol": 50.6, "LDA": 42.8}], "agreement": {"margin": 0.4, "all methods": {"on_each_member's_sign": {"agree": 2, "disagree": 0}, "on_each_pair's_order": {"agree": 1, "disagree": 0}}, "r²SCAN against r²SCAN+rVV10": {"on_each_member's_sign": {"agree": 2, "disagree": 0}, "on_each_pair's_order": {"agree": 1, "disagree": 0}, "mean_difference": 1.65, "mean_absolute_difference_as_percent_of_the_mean_size": 4.2, "mean_absolute_difference_in_changes_between_members_as_percent_of_their_mean_size": 7.3}, "PBEsol against r²SCAN+rVV10": {"on_each_member's_sign": {"agree": 2, "disagree": 0}, "on_each_pair's_order": {"agree": 1, "disagree": 0}, "mean_difference": 4.95, "mean_absolute_difference_as_percent_of_the_mean_size": 12.5, "mean_absolute_difference_in_changes_between_members_as_percent_of_their_mean_size": 28.1}}}, {"quantity": "the polar phase's e33, in C/m²", "methods_and_checks": ["DFT, for one domain at 0 K, from structures that the learned potential PET-MAD proposed. Each functional has its own relaxations. Signs are for an axis along the polarisation, as counted from the fluorite structure. This quantity wasn't checked against measurements in HfO2 or ZrO2."], "members": [{"member": "-2%", "note": "No value in r²SCAN+rVV10. It relaxed to a structure nearer to the tetragonal phase."}, {"member": "0%", "note": "In every method the polar cell lies 39 to 41% of the way from the pure phase to the tetragonal phase, so its piezoelectric constants can be far from an undistorted one's.", "PBEsol": -0.15}, {"member": "2%", "note": "In every method the polar cell lies 42 to 44% of the way from the pure phase to the tetragonal phase, so its piezoelectric constants can be far from an undistorted one's.", "r²SCAN": -0.54, "PBEsol": -0.68, "LDA": -0.56}]}, {"quantity": "the polar phase's d33 with its plane clamped, in pm/V", "methods_and_checks": ["DFT, for one domain at 0 K, from structures that the learned potential PET-MAD proposed. Each functional has its own relaxations. Signs are for an axis along the polarisation, as counted from the fluorite structure. This quantity wasn't checked against measurements in HfO2 or ZrO2."], "members": [{"member": "-2%", "note": "No value in r²SCAN+rVV10. It relaxed to a structure nearer to the tetragonal phase."}, {"member": "0%", "note": "In every method the polar cell lies 39 to 41% of the way from the pure phase to the tetragonal phase, so its piezoelectric constants can be far from an undistorted one's.", "PBEsol": -0.5}, {"member": "2%", "note": "In every method the polar cell lies 42 to 44% of the way from the pure phase to the tetragonal phase, so its piezoelectric constants can be far from an undistorted one's. The polar phase's softest strain has a modulus of 38 GPa in r²SCAN+rVV10, 25 GPa in r²SCAN, 30 GPa in PBEsol and 45 GPa in LDA, so the constants d that involve it are uncertain.", "r²SCAN": -2.51, "PBEsol": -3.0, "LDA": -1.93}]}, {"quantity": "the monoclinic phase's static permittivity normal to the film, with its long axis (when stress-free) along the film's normal and its twofold axis in the film's plane", "methods_and_checks": ["DFT, for one domain at 0 K, from structures that the learned potential PET-MAD proposed. Each functional has its own relaxations. Against measurements, the static permittivity of stress-free cells in r²SCAN+rVV10 had errors of −31 to +145% (8 values) in HfO2 and its alloys and −11 to +27% (6 values) in ZrO2 and its alloys."], "members": [{"member": "-2%", "r²SCAN+rVV10": 19.6, "r²SCAN": 19.1, "PBEsol": 19.9, "LDA": 19.7}, {"member": "0%", "r²SCAN+rVV10": 18.1, "r²SCAN": 18.6, "PBEsol": 18.7, "LDA": 17.7}], "agreement": {"margin": 0.2, "all methods": {"on_each_member's_sign": {"agree": 2, "disagree": 0}, "on_each_pair's_order": {"agree": 1, "disagree": 0}}, "r²SCAN against r²SCAN+rVV10": {"on_each_member's_sign": {"agree": 2, "disagree": 0}, "on_each_pair's_order": {"agree": 1, "disagree": 0}, "mean_difference": 0.0, "mean_absolute_difference_as_percent_of_the_mean_size": 2.7, "mean_absolute_difference_in_changes_between_members_as_percent_of_their_mean_size": 66.7}, "PBEsol against r²SCAN+rVV10": {"on_each_member's_sign": {"agree": 2, "disagree": 0}, "on_each_pair's_order": {"agree": 1, "disagree": 0}, "mean_difference": 0.45, "mean_absolute_difference_as_percent_of_the_mean_size": 2.4, "mean_absolute_difference_in_changes_between_members_as_percent_of_their_mean_size": 20.0}, "LDA against r²SCAN+rVV10": {"on_each_member's_sign": {"agree": 2, "disagree": 0}, "on_each_pair's_order": {"agree": 1, "disagree": 0}, "mean_difference": -0.15, "mean_absolute_difference_as_percent_of_the_mean_size": 1.3, "mean_absolute_difference_in_changes_between_members_as_percent_of_their_mean_size": 33.3}}}, {"quantity": "the tetragonal phase's static permittivity normal to the film, with its fourfold axis in the film's plane", "methods_and_checks": ["DFT, for one domain at 0 K, from structures that the learned potential PET-MAD proposed. Each functional has its own relaxations. Against measurements, the static permittivity of stress-free cells in r²SCAN+rVV10 had errors of −31 to +145% (8 values) in HfO2 and its alloys and −11 to +27% (6 values) in ZrO2 and its alloys."], "members": [{"member": "0%", "note": "In every method the tetragonal cell has distorted with the cell's own period, and only 24 to 76% of the Hf and Zr that could have eight bonds keep them. That can halve its permittivity.", "r²SCAN+rVV10": 81.9, "r²SCAN": 39.7, "PBEsol": 50.0, "LDA": 37.4}, {"member": "2%", "note": "In every method the tetragonal cell has distorted with the cell's own period, and only 29% of the Hf and Zr that could have eight bonds keep them. That can halve its permittivity.", "r²SCAN+rVV10": 36.0, "r²SCAN": 37.9, "PBEsol": 38.3, "LDA": 35.3}], "agreement": {"margin": 0.4, "all methods": {"on_each_member's_sign": {"agree": 2, "disagree": 0}, "on_each_pair's_order": {"agree": 1, "disagree": 0}}, "r²SCAN against r²SCAN+rVV10": {"on_each_member's_sign": {"agree": 2, "disagree": 0}, "on_each_pair's_order": {"agree": 1, "disagree": 0}, "mean_difference": -20.2, "mean_absolute_difference_as_percent_of_the_mean_size": 37.4, "mean_absolute_difference_in_changes_between_members_as_percent_of_their_mean_size": 96.1}, "PBEsol against r²SCAN+rVV10": {"on_each_member's_sign": {"agree": 2, "disagree": 0}, "on_each_pair's_order": {"agree": 1, "disagree": 0}, "mean_difference": -14.8, "mean_absolute_difference_as_percent_of_the_mean_size": 29.0, "mean_absolute_difference_in_changes_between_members_as_percent_of_their_mean_size": 74.5}, "LDA against r²SCAN+rVV10": {"on_each_member's_sign": {"agree": 2, "disagree": 0}, "on_each_pair's_order": {"agree": 1, "disagree": 0}, "mean_difference": -22.6, "mean_absolute_difference_as_percent_of_the_mean_size": 38.3, "mean_absolute_difference_in_changes_between_members_as_percent_of_their_mean_size": 95.4}}}]}